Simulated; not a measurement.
{"fragment": "Rh(C2H4)2(acac)", "formula": "RhC9H15O2", "covered_by": "CO*, 12 in the cell, or 7.6 a nm²", "abbreviations": {"acac": "acetylacetonate, C5H7O2"}, "face": "Rh(111)", "about": "Part of a network of reactions for the thermal atomic layer deposition of Rh on itself. The slab was cut from the crystal at rev-vdW-DF2's lattice (a = 3.811 Å), and is 6.6 Å thick, with its lowest 50% of atoms held. In rev-vdW-DF2's tests of this slab with Cl, CO and an adatom, a finer k-mesh than the energies' moved an energy of adsorption by up to 0.01 eV (0.6%), a wider cell (where the site was the same) by 0.04 eV (2.1%), and more held layers by 0.06 eV (3.0%), where the percentages are of those energies' mean size. The clean slab has no moment in rev-vdW-DF2, but r²SCAN+rVV10 has a magnetic state that is 3 meV an atom lower, which isn't used.", "method": "Plane-wave PAW DFT in our DFT code. rev-vdW-DF2 made the structures and vibrations, from starts that learned potentials proposed, and r²SCAN+rVV10, optB88-vdW and RPBE are single points on those structures. optB88-vdW is close kin to rev-vdW-DF2, so their agreement shows little. RPBE has no dispersion, so it binds large fragments too weakly, to the slab and to each other. A star marks what is adsorbed. Energies are electronic, with no zero-point energy unless they say so. PET-MAD ran with D3 dispersion. The slab is Rh100, with its lowest 50 atoms held, in a cell of 1.57 nm² by 27.5 Å, with a dipole correction. Its k-mesh is 2×2 shifted for structures and 3×3 for energies, which are extrapolated from a Gaussian smearing of 0.2 eV. Each energy had a search for lower electronic states. rev-vdW-DF2's also tested for a magnet, and the other methods have spin only where it found one. In a bond or a structure the slab's atoms are marked (s) and the layer's (l), and z is from the slab's highest atom under the layer alone. Atoms count as bonded within 1.22 times the sum of their covalent radii plus 0.1 Å, and hollows of different stacking aren't told apart. Wavenumbers are with the slab held still, so by the reduced mass the stretch of a bond to one of its atoms is too low, by up to about half where that atom is much the lighter. The layer is held still too, so the stretch of a heavy atom's bond to one of its light atoms can be several times too low. The layer's copies are spectators, and whatever the equation names is added to them. Every structure has that same count, which stay whole on the slab but are arranged anew, and its energy is taken against the layer alone, as its own search arranged it, which needn't be the lowest way. What is added can squeeze the spectators into the rest of a small cell, which can cost more than on a wide face at this coverage. Only a metal atom that is added, bare or in a complex, may bond to spectators, and not if one of its ligands is their like. Any other bond to one counts as another species, and so as another step. Whether such a layer would form, or last at a process's temperature, isn't tested here.", "the_layer_alone_in_rev-vdW-DF2": {"copies_by_their_bonds": {"C to 3 Rh": 9, "C to 1 Rh": 3}}, "known_errors": ["Against 9 binding energies of H, O and small molecules on Ru, Rh and Ir, derived from measurements, the mean absolute error was 0.33 eV (29% of the mean size) in rev-vdW-DF2, 0.49 (43%) in r²SCAN+rVV10, 0.33 (29%) in optB88-vdW and 0.29 (25%) in RPBE. In rev-vdW-DF2, all of them were too strong. RPBE's error is mostly that of NH₃ and two alkanes, which it binds too weakly or not at all. In rev-vdW-DF2, 7 differences between them of over 0.2 eV (0.61 on average) were 25% off, and 100% had the right sign. So rev-vdW-DF2 missed our pass mark (0.2 eV and 25%, with differences under 50% off and 85% right in sign). Trends between faces are barely tested. No measured case had a halogen, a precursor or a large ligand, or was on Mo or a compound.", "In all 26 whole reactions that were checked against tabulated enthalpies (of metal halides, carbonyls and RuO₄), all four methods put the way from the gaseous precursor to the film too far uphill, by a mean 1.6 to 1.9 eV a molecule (47% to 57% of the mean size). Their spread doesn't show this error, and how it's shared among the steps is unknown.", "That check is of clean faces. Among spectators only two values were checked, water's binding among O on Ru and CO's barrier to burning among O on Rh (with 0.44 of a layer, against the measured 0.5), and the mean absolute error was 0.18 eV (20% of the mean size) in rev-vdW-DF2, 0.33 (37%) in r²SCAN+rVV10, 0.18 (21%) in optB88-vdW and 0.27 (30%) in RPBE. These are too few for a pass.", "A lower arrangement may exist. A fragment that is no step's reactant has seldom had such a start.", "Of 161 random states and tops on covered faces, a search twice as long from another seed found one lower by over 0.1 eV for 29 (18%), by 1.12 eV at most, and only a higher one for 25. It found one for 1 of the 2 that had none.", "In 14 random cases with no spin in the narrower cells, VASP's r²SCAN+rVV10 gave the saddles' heights over their two ends within 0.008 eV of this program's on average (1.0% of their mean size), and 0.04 eV at worst."], "search": "The learned potential PET-MAD relaxed 56 starts, and then 48 changes to the lowest. The starts brought the free molecule down onto the layer or into a hole in it, or took its poses from the clean face, so a lower form may lie behind a barrier. Another learned potential relaxed the lowest again. DFT relaxed 6 of the proposed structures. The given state is from one that was taken from the path of a step.", "reaction": "Rh(C2H4)2(acac)(g) → Rh(C2H4)2(acac)*", "its_energy_eV": {"covered": {"rev-vdW-DF2": -1.78, "r²SCAN+rVV10": -2.57, "optB88-vdW": -1.86, "RPBE": 2.56, "range": "5.13 eV, 234% of their mean size (0.79 eV without RPBE)", "signs": "differ, but only by RPBE's"}, "clean": {"rev-vdW-DF2": -2.46, "r²SCAN+rVV10": -3.12, "optB88-vdW": -2.48, "RPBE": 0.47}}, "rise_from_the_clean_face_eV": {"rev-vdW-DF2": 0.68, "r²SCAN+rVV10": 0.55, "optB88-vdW": 0.63, "RPBE": 2.09, "range": "1.54 eV, 156% of their mean size (0.13 eV without RPBE)", "signs": "agree"}, "entrance": "PET-MAD pressed the molecule through the layer onto the slab and lifted it off in several ways, and DFT relaxed only the highest point of the lowest one or two, with the height of its centre held and springs that keep its bonds from stretching far, which can raise it. A point whose layer then moved by over 0.8 Å is passed over, so the easiest way in may be lower. It lay 2.7 Å from the slab, and at -0.52 eV against the free molecule in rev-vdW-DF2. So no clear barrier over the gas was seen, but the potential may hide one further in. The layer moved by up to 0.7 Å in that relaxation, so a point further in may lie higher.", "in_rev-vdW-DF2": {"bonded": "C to 1 Rh (×3); O to 1 Rh (×2)", "bonded_on_the_clean_face": "Rh to 2 Rh; C to 1 Rh (×3); O to 1 Rh (×2)", "bonds_to_the_slab_Å": {"C18–Rh(s)": [2.25], "O19–Rh(s)": [2.15], "C20–Rh(s)": [2.18], "C22–Rh(s)": [2.17], "O27–Rh(s)": [2.06]}, "own_bonds_Å": {"Rh1–C2": 2.13, "Rh1–C5": 2.16, "C2–C5": 1.4, "Rh1–C8": 2.13, "Rh1–C11": 2.12, "C8–C11": 1.4, "C14–C18": 1.51, "Rh1–O19": 2.11, "C18–O19": 1.36, "C18–C20": 1.44, "C20–C22": 1.48, "C22–C23": 1.51, "Rh1–O27": 2.08, "C22–O27": 1.4}, "bader_charge_e": 0.09, "bader_charges_e": {"Rh1": 0.67, "C2": -0.07, "C5": -0.08, "C8": -0.06, "C11": -0.07, "C14": 0.02, "C18": 0.52, "O19": -1.02, "C20": -0.1, "C22": 0.43, "C23": 0.02, "O27": -0.98}, "work_function_eV": {"the_layer_alone": 6.87, "with_it": 5.75}, "wavenumbers_cm-1": "58 70 92 105 121 125 139 156 180 191 198 213 224 247 271 274 283 298 345 376 384 399 421 443 449 475 507 524 568 635 658 697 799 801 815 832 907 919 928 932 951 973 979 987 990 991 995 1057 1156 1181 1184 1188 1236 1247 1253 1342 1353 1389 1395 1400 1416 1419 1420 1427 1483 1501 2896 2905 2910 2943 3025 3032 3035 3057 3072 3076 3094 3103 3108 3122 3195", "to_the_nearest_spectators_Å": ["H6–O(l) 2.04", "H25–O(l) 2.26", "H21–O(l) 2.34"], "structure_Å": "Rh1 0.00 0.00 2.84; C2 0.69 1.04 4.57; H3 0.22 0.62 5.46; H4 0.49 2.10 4.38; C5 1.79 0.44 3.96; H6 2.46 1.04 3.34; H7 2.23 -0.47 4.36; C8 -0.24 -1.70 4.10; H9 0.22 -1.56 5.08; H10 -1.30 -1.96 4.11; C11 0.55 -2.04 3.00; H12 0.07 -2.54 2.15; H13 1.63 -2.18 3.08; C14 -1.68 3.71 2.76; H15 -2.67 4.16 2.76; H16 -0.94 4.40 2.31; H17 -1.36 3.58 3.81; C18 -1.62 2.36 2.09; O19 -0.35 1.90 1.99; C20 -2.79 1.52 2.04; H21 -3.68 1.97 2.49; C22 -2.86 0.05 1.96; C23 -3.66 -0.63 3.05; H24 -3.11 -0.48 4.00; H25 -4.65 -0.18 3.17; H26 -3.76 -1.70 2.87; O27 -1.65 -0.61 1.75; Rh(s) -2.47 2.22 0.00; Rh(s) 0.17 2.16 -0.08; Rh(s) -3.76 -0.13 -0.01; Rh(s) -1.14 -0.20 -0.20; O(l) 4.34 1.27 2.60; O(l) -6.28 1.29 2.61; O(l) -4.99 3.91 2.55"}, "doubts": ["Some of these results are doubtful; see the notes after them."], "notes_on_the_results": {"doubts": ["On PET-MAD 12 of 112 starts of Rh(C2H4)2(acac)* on the clean face broke up, so it may split as it lands. Its state is only the lowest that stayed whole."]}, "run_times": ["a search for a fragment's layers with the learned potential PET-MAD (162 atoms): 3,281 s on 16 vCPUs (AMD EPYC).", "anneals by molecular dynamics, and relaxations with a learned potential, and not DFT (124 atoms): 139 s on one shared H100.", "relaxations with a learned potential, and not DFT, 2 runs (124 to 151 atoms): 2 s each on one shared H100.", "rev-vdW-DF2 relaxation of a slab in our DFT code, 10 runs (124 to 151 atoms): 182 to 5,938 s each on 16 vCPUs (AMD EPYC, Intel Xeon).", "rev-vdW-DF2 single point on a slab in our DFT code, with a search for lower electronic states, 4 runs (124 to 151 atoms): 156 to 2,929 s each on 16 vCPUs (AMD EPYC, Intel Xeon).", "a search for a fragment's poses with the learned potential PET-MAD (127 atoms): 2,050 s on 16 vCPUs (AMD EPYC).", "a search for a fragment's poses among spectators with the learned potential PET-MAD (151 atoms): 2,391 s on 16 vCPUs (AMD EPYC).", "r²SCAN+rVV10 single point on a slab in our DFT code, with a search for lower electronic states, 3 runs (124 to 151 atoms): 806 to 875 s each on 16 vCPUs (Intel Xeon).", "optB88-vdW single point on a slab in our DFT code, with a search for lower electronic states, 2 runs (124 to 151 atoms): 153 to 193 s each on 16 vCPUs (AMD EPYC).", "RPBE single point on a slab in our DFT code, with a search for lower electronic states, 2 runs (124 to 151 atoms): 138 to 156 s each on 16 vCPUs (AMD EPYC, Intel Xeon).", "a run of our DFT code that needed more memory (151 atoms): 470 s on 16 vCPUs (AMD EPYC).", "rev-vdW-DF2 single point on a slab in our DFT code, with a search for lower electronic states, 2 runs (151 atoms): 389 to 535 s each on 32 vCPUs (AMD EPYC).", "rev-vdW-DF2 force constants of an adsorbate by finite differences in our DFT code, 5 runs (151 atoms): 1,437 to 2,232 s each on 16 vCPUs (AMD EPYC, Intel Xeon).", "rev-vdW-DF2 relaxation with a molecule's height held in our DFT code, with the learned potential PET-MAD choosing the steps, 2 runs (151 atoms): 3,078 to 3,214 s each on 16 vCPUs (Intel Xeon).", "optB88-vdW single point on a slab in our DFT code, with a search for lower electronic states (151 atoms): 552 s on 32 vCPUs (AMD EPYC).", "RPBE single point on a slab in our DFT code, with a search for lower electronic states (151 atoms): 366 s on 32 vCPUs (AMD EPYC)."]}